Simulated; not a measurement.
{"formula": "Rb3MgNp3S8", "space_group": "C2/m", "property": "relaxed structure and formation energy", "method": {"name": "r²SCAN+rVV10", "program": "dft", "known_error": "On compounds of Pa to Cm in our tests, with or without rVV10, it missed over 50 measured formation enthalpies by 0.07 to 0.08 eV per atom and 147 volumes by 2.2% on average."}, "notes": ["A learned potential took the relaxation's first steps, and DFT finished it. No distortion of lower symmetry was looked for, except any that an order of spins or orbitals brings, so the crystal may be unstable against one.", "The values with spin–orbit coupling rest on a further run, with no atom moved and the spins started along c. All the others leave it out. With Pa to Cm we haven't tested the coupling's effect on the formation energy against measurement, and it can differ much between functionals and between programs.", "The hull is built from a list of measured and predicted phases of these elements, in the same method. Most of those were relaxed by a learned potential and then loosely by DFT, which in a few left the potential's cell as it was.", "In our tests the cohesive energies of Th to Cm missed by up to 1 eV per atom.", "A label such as Rb1 counts that element's sites, in the structure's order.", "The formation energy is relative to bcc Rb, hcp Mg, α-Np and orthorhombic S₈.", "Our list of phases has no other structure of this formula, so none was compared.", "A partly filled 5f shell has several states in r²SCAN, and a calculation can end in one that is up to 0.1 eV per atom above the lowest, with another gap and another ranking of the magnetic orders.", "The moments on neptunium are the spins alone, without the orbital moment, which opposes the spin and is usually as large or larger. The real moments on neptunium, and their order, may be quite different, or they may vanish.", "Neptunium has no stable isotope, so this crystal is radioactive.", "r²SCAN+rVV10 can give a metal moments that are too large, or that the real one lacks, and can choose the wrong order."], "caution": "Some of these results are doubtful; see the notes after them.", "values": {"formation_energy_eV_per_atom": -1.789, "energy_above_hull_meV_per_atom": 28, "cohesive_energy_eV_per_atom": 4.7, "band_gap_eV": 0.0, "states_at_fermi_level_per_eV_per_atom": 0.22, "unenhanced_sommerfeld_coefficient_mJ_per_K2_per_mol_of_atoms": 0.51, "density_g_per_cm3": 4.84, "volume_Å3_per_atom": 28.56, "magnetic_order": "ferromagnetic", "kind_of_order_is_decided_in_this_method": false, "net_moment_μB_per_formula_unit": 10.0, "formation_energy_with_spin_orbit_eV_per_atom": -1.766, "band_gap_with_spin_orbit_eV": 0.0, "states_at_fermi_level_with_spin_orbit_per_eV_per_atom": 0.36, "dimensions_of_bonding": 3, "is_polar": false, "nearest_neighbours_Å": {"Mg–S": 2.7, "Np–S": 2.7, "Rb–S": 3.3}, "neighbours": {"Rb1": "6 S (2 at 3.33 and 4 at 3.37 Å)", "Rb2": "6 S (2 at 3.30, 2 at 3.32 and 2 at 3.33 Å)", "Mg": "6 S (2 at 2.70 and 4 at 2.71 Å) [MgS₆ octahedron, angles 85 to 95°]", "Np1": "6 S (4 at 2.70 and 2 at 2.74 Å) [NpS₆ octahedron, angles 85 to 95°]", "Np2": "6 S at 2.75 Å [NpS₆ octahedron, angles 84 to 96°]", "S1": "3 Np (1 at 2.74 and 2 at 2.75 Å) and 2 Rb at 3.32 Å", "S2": "1 Mg at 2.70 Å, 2 Np at 2.75 Å and 3 Rb at 3.33 Å", "S3": "2 Np at 2.70 and 2.75 Å, 1 Mg at 2.71 Å and 2 Rb at 3.30 and 3.37 Å"}, "shortest_distances_of_other_pairs_Å": {"Rb–Rb": 4.0, "Mg–Np": 4.0, "Np–Np": 4.0}, "lowest_mixture_of_other_formulas": [{"formula": "Rb2NpS3", "space_group": "C2/m", "share_of_atoms": 0.6, "formation_energy_eV_per_atom": -1.73, "structure_is_from": "Alexandria"}, {"formula": "Np3S5", "space_group": "Pnma", "share_of_atoms": 0.267, "formation_energy_eV_per_atom": -2.07, "structure_is_from": "the Materials Project"}, {"formula": "MgS", "space_group": "Fm-3m", "share_of_atoms": 0.133, "formation_energy_eV_per_atom": -1.699, "structure_is_from": "the Materials Project"}], "energy_above_that_mixture_meV_per_atom": 28}, "structure": {"cell": {"a": 13.929, "b": 7.992, "c": 9.045, "beta": 121.69}, "sites": [["Rb", "2a", 0, 0, 0], ["Rb", "4e", 0.25, 0.25, 0], ["Mg", "2d", 0, 0.5, 0.5], ["Np", "2c", 0, 0, 0.5], ["Np", "4f", 0.25, 0.25, 0.5], ["S", "4i", 0.2311, 0, 0.693], ["S", "4i", 0.272, 0, 0.3115], ["S", "8j", 0.0183, 0.249, 0.3143]], "relaxed_in": "r²SCAN+rVV10", "before_relaxation": {"source": "a calculated one from the Alexandria database", "space_group": "C2/m", "cell": {"a": 13.915, "b": 8.013, "c": 9.108, "beta": 121.42}, "sites": [["Rb", "2a", 0, 0, 0], ["Rb", "4e", 0.25, 0.25, 0], ["Mg", "2d", 0, 0.5, 0.5], ["Np", "2c", 0, 0, 0.5], ["Np", "4f", 0.25, 0.25, 0.5], ["S", "4i", 0.2296, 0, 0.6859], ["S", "4i", 0.2717, 0, 0.3144], ["S", "8j", 0.0213, 0.2489, 0.3184]]}}, "notes_on_the_results": {"notes": ["The states at the Fermi level are averaged over about 0.1 eV. Its bands overlap so little that this average may be what gives it most of them, so they and the Sommerfeld coefficient are only rough.", "Through its 6 S, Mg shares edges with 6 Np. Through its 6 S, each Np shares edges with 2 Mg and 4 Np. That count leaves out Rb.", "The magnetic order is undecided, since the lowest states are too close to rank with confidence.", "The magnetic order is in doubt, since the runs that ranked the orders may have filled the orbitals differently.", "Any gap is under 0.05 eV, as the valence and conduction bands touch or nearly do. They are at most 0.02 eV apart. r²SCAN puts the filled 5f levels of neptunium too high and the empty ones too low, which can close a gap, and then makes its magnetic order unreliable.", "With spin–orbit coupling it has no gap, as the valence and conduction bands, of both spins together, overlap by at least 0.16 eV."]}, "run_times": {"relaxation_and_ground_state": ["The learned potential PET-OMat, first guess at the structure, which DFT may not use (15 atoms): 15 s on 4 vCPUs (Intel Xeon).", "r²SCAN+rVV10 single point, 14 runs (spin-polarised): from 1.7 min (15 atoms, 3×3×3 k-mesh) to 11 min (15 atoms, 240 k-points) on 16 vCPUs, summing to 59 min.", "r²SCAN+rVV10 single point, 2 runs (30 atoms, 120 k-points, spin-polarised): 30 to 31 min each on 32 vCPUs (Intel Xeon).", "r²SCAN+rVV10 relaxation, 2 runs (15 atoms, spin-polarised): 4.8 min (96 k-points, 2 steps) and 6.6 min (48 k-points, 6 steps) on 16 vCPUs (Intel Xeon).", "r²SCAN+rVV10 relaxation, 4 runs (spin-polarised): from 18 min (15 atoms, 96 k-points, 7 steps) to 67 min (30 atoms, 24 k-points, 6 steps) on 32 vCPUs (Intel Xeon), summing to 2.6 h.", "r²SCAN+rVV10 relaxation, with its SCF unconverged, 4 runs (spin-polarised): from 5.4 min (15 atoms, 96 k-points) to 13 min (30 atoms, 120 k-points) on 16 vCPUs, summing to 38 min.", "r²SCAN+rVV10 single point, with its SCF unconverged (30 atoms, 120 k-points, spin-polarised): 12 min on 16 vCPUs (Intel Xeon).", "r²SCAN+rVV10 single point with band energies, 3 runs (15 atoms, 240 k-points, spin-polarised): from 11 min (bands at 48 k-points) to 15 min (bands at 159 k-points) on 16 vCPUs (Intel Xeon), summing to 39 min.", "r²SCAN+rVV10 single point with density of states (15 atoms, 48 k-points, 384-point k-mesh for the density of states, spin-polarised): 2.5 min on 16 vCPUs (Intel Xeon).", "r²SCAN+rVV10+SOC single point with density of states (15 atoms, 48 k-points, 384-point k-mesh for the density of states): 13 min on 16 vCPUs (Intel Xeon).", "r²SCAN+rVV10+SOC single point with band energies (15 atoms, 48 k-points, bands at 16 k-points): 12 min on 16 vCPUs (Intel Xeon).", "Together these used 165 vCPU-hours."]}}